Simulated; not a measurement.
{"formula": "Ba3Al2As4", "space_group": "Pnma", "property": "electronic permittivity and Born charges", "method": {"name": "HSE06 perturbation theory, with the ions held, on the structure from r²SCAN+rVV10", "program": "dft", "known_error": "In our tests of HSE06 on 19 crystals without moments, the electronic permittivity was typically 2% from the measured one, and at worst 35% too low."}, "notes": ["The indices and the reflectance, at normal incidence, hold well below the gap and above the vibrations, and the polarisability is by Clausius and Mossotti's relation. A single permittivity is a mean over directions, and the single index and the reflectance follow from the mean electronic permittivity. The principal indices are listed lowest first, and the birefringence is their spread.", "Tensors have x along a and y in the plane of a and b, and a Born tensor is that of the atom at its site's listed position, with a row for each direction of the field. An element's sites are numbered in the structure's order.", "The structure's stability wasn't tested in HSE06.", "The remaining notes are on the crystal's structure and ground state.", "The gap in r²SCAN+rVV10 is typically 20 to 30% too narrow, by our tests."], "caution": "Some of these results are doubtful; see the notes after them.", "values": {"electronic_permittivity": 8.3, "refractive_index": 2.88, "principal_refractive_indices": [2.841, 2.856, 2.943], "birefringence": 0.103, "reflectance_below_the_gap": 0.235, "electronic_polarisability_Å3_per_formula_unit": 44.1, "electronic_permittivity_tensor": [[8.16, 0, 0], [0, 8.66, 0], [0, 0, 8.07]], "born_charges_e": [{"site": "Ba1", "mean": 2.67, "tensor": [[2.38, 0, -0.11], [0, 2.53, 0], [-0.42, 0, 3.11]]}, {"site": "Ba2", "mean": 2.69, "tensor": [[2.99, -0.01, 0.06], [0.03, 2.43, -0.2], [0.18, -0.22, 2.64]]}, {"site": "Al", "mean": 2.14, "tensor": [[1.73, 0.2, 0.08], [0.36, 2.99, 0.41], [0.03, 0.3, 1.69]]}, {"site": "As1", "mean": -3.19, "tensor": [[-3.48, 0, 0.38], [0, -3.24, 0], [0.34, 0, -2.84]]}, {"site": "As2", "mean": -2.95, "tensor": [[-2.66, 0, -0.18], [0, -3.37, 0], [-0.28, 0, -2.82]]}, {"site": "As3", "mean": -3.1, "tensor": [[-2.85, -0.04, -0.5], [0.11, -3.38, -0.21], [-0.45, -0.26, -3.06]]}]}, "structure": {"cell": {"a": 7.441, "b": 11.796, "c": 11.88}, "sites": [["Ba", "4c", 0.0934, 0.25, 0.2384], ["Ba", "8d", 0.0807, 0.076, 0.8622], ["Al", "8d", 0.0593, 0.1256, 0.5374], ["As", "4c", 0.3148, 0.25, 0.4721], ["As", "4c", 0.4075, 0.25, 0.8258], ["As", "8d", 0.158, 0.559, 0.6136]], "relaxed_in": "r²SCAN+rVV10", "starting_structure": "a calculated one from the Materials Project"}, "ground_state": {"method": "r²SCAN+rVV10", "program": "dft", "energy_above_hull_meV_per_atom": 0, "magnetic_order": "none"}, "notes_on_the_results": {"notes": ["Those differ slightly, which adds to the error of any difference between the runs, and can by itself fail a check.", "The field's k-mesh was a little too coarse. So HSE06's response is corrected by two thirds of the change that r²SCAN shows from that mesh to a converged one, since HSE06's electronic permittivity changed by about that share in our tests. Uncorrected, the mean electronic permittivity is 8.17.", "Where the gap without exact exchange is narrow or closed, as it is here, HSE06's electronic permittivity can be far off.", "The remaining notes are on the crystal's structure and ground state.", "An estimate puts this formula's other structure higher. It rests on a stored DFT result in the DFT code's r²SCAN, shifted by a fit to the scale of the DFT code's r²SCAN+rVV10. Only the shift depends on a structure that a learned potential relaxed."]}, "run_times": {"this_property": ["HSE06 single point (36 atoms, 12 k-points): 73 s on 16 vCPUs (AMD EPYC).", "HSE06 DFPT permittivity and Born charges with their ground state (36 atoms, 12 k-points): 3.6 h on 32 vCPUs (AMD EPYC).", "r²SCAN DFPT permittivity and Born charges with their ground state (36 atoms, 12 k-points): 10 min on 16 vCPUs (AMD EPYC).", "r²SCAN DFPT permittivity and Born charges with their ground state (36 atoms, 24 k-points, further k-points of its own for the field's response): 2.1 min on 16 vCPUs (AMD EPYC).", "Together these used 118 vCPU-hours."]}}